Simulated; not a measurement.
{"property": "core-level binding energies and their shifts (XPS)", "surface": "amorphous Si₂N₂O with 1.7 NH₂, 3.4 OH and 3.4 NH per nm²", "species": "AlMe2Cl (chlorodimethylaluminium), adsorbed whole. Its Al is bonded to 1 O of the surface. It accepts 2 hydrogen bonds.", "structure_from": "r²SCAN+rVV10 in our DFT code relaxed it, after a search with a learned potential. It's the lowest structure found in which the adsorbate stays whole, and its reactions, which may lead lower, weren't searched for. In that functional it lies at -1.64 eV from the clean slab and the free adsorbate.", "series": ["Core levels after adsorption of the methylaluminium chlorides on amorphous Si₂N₂O with 1.7 NH₂, 3.4 OH and 3.4 NH per nm², changing the number of Cl", "Core levels after adsorption of compounds of Al on amorphous Si₂N₂O with 1.7 NH₂, 3.4 OH and 3.4 NH per nm², changing the ligands"], "slab": "The slab was cut from a glass that learned NEP potentials quenched from the melt, and that r²SCAN+rVV10 relaxed to zero stress. Its lower part is held, and the cut bonds there are capped with H. The learned PET-MAD-S 1.6 annealed both the glass and the slab's top, and r²SCAN+rVV10 then chose among several forms. Here its cell has 38 N, 18 O, 35 Si, 30 H, Al, 2 C and Cl in all, on 1.18 nm², which makes 0.85 of the added species per nm². This is one patch of 1.2 nm² of one glass, whose sites differ from each other and from other patches'. Its top has tetrahedra that share an edge, which may be unusually reactive. The clean face is metastable, as a rearranged form of a slab of 115 atoms lies about 2.6 eV lower in r²SCAN+rVV10.", "definition": "A binding energy is the energy that takes one electron out of that atom's core shell, with the other electrons relaxed and the nuclei held, as in the main line of an X-ray photoelectron spectrum (XPS). It counts from the clean face's vacuum level, with the substrate's own lines held where they are on the clean face, as spectra are aligned in practice. A measured spectrum counts from the sample's Fermi level, and so lies several eV lower, so it's the distances between the lines here, the substrate's included, that compare with one. A shift is this line less the other, so that a positive one is a higher binding energy. Its initial-state part is the change in the depth of the shell's Kohn–Sham level without a hole, and its final-state part is the rest, which is negative where the hole is better screened. Satellites, multiplets and vibrations are left out.", "method": "Plane-wave PAW DFT in VASP 6.6.1, in r²SCAN, HSE06 and PBEsol, all on that one structure, with a cutoff of 450 eV, real-space projectors, Gaussian smearing of 0.05 eV, the Γ point, and the Coulomb kernel cut off across the vacuum. The PAW files are N_GW, O, Si_GW, H, Al_GW, C and Cl_GW. Each energy is the difference of two self-consistent total energies, with and without the hole (ΔSCF). The hole is spherical and has no spin, and the rest of the core is frozen. The runs have no spin. The electron leaves the slab. Our own classical correction turns the thin slab, with a hole in every cell, into a thick solid with one hole. It treats the hole as a charge in a layered dielectric (after Komsa and Pasquarello, Phys. Rev. Lett. 110, 095505, 2013), whose permittivity is the slab's own answer to a field in r²SCAN. With a hole the bands' fillings are held, with few or no empty bands, so VASP's warnings of too few bands and of their order are expected. The energy is minimised until a step gains under 3 meV, or for at most 16 steps (twice, if those still gain over 30), in PBEsol from the ground state's orbitals, and then in each other functional from the last one's. That aims at the state which grows out of the ground state, though where the hole pulls an empty level down, electrons can drift into it. Charges are Bader's, from critic2, and count the hole's own. They're only a rough guide to a shift, since a hole makes its atom's basin swell, and the border between two atoms of one element moves easily. So a species' gain of Bader electrons overstates what the hole draws from the slab, most of all where its atom is bonded to the surface. A bond here is a distance within about 0.4 Å of the sum of two covalent radii.", "scale": "The calculation gives only differences, so each functional is made to match one measured line of each element, which no shift depends on: Al 2p3/2 at 72.7 eV from the Fermi level in aluminium (as given by Preobrajenski et al., 2021), with HSE06 made to match r²SCAN on AlCl3 gas instead; Cl 2p3/2 at 207.39 eV in HCl gas (as given by Beach, 1985); C 1s at 290.84 eV in CH4 gas (as given by Wang and Chong, 2025); O 1s at 539.9 eV in H2O gas (as given by Ozaki et al., 2016); N 1s at 405.52 eV in NH3 gas (as given by Jana and Herbert, 2023); Si 2p3/2 at 107.1 eV in SiH4 gas (our estimate from the 107.3 eV that Ozaki et al., 2016 give for Si 2p, which we take for the doublet's centre). ", "known_errors": "Our lab check was on OH, water and small molecules on oxides, half of them on TiO₂. r²SCAN missed 14 measured shifts between two lines of one element in one sample by 0.30 eV on average, or 11% of their mean size (HSE06 by 0.31 eV and PBEsol by 0.29 eV), and by 1.1 at most, and had the right sign in 14 of the 14 of 0.2 eV or more. It missed 4 distances between lines of unlike elements by 0.34 eV on average, or 0.16% (HSE06 by 0.26 eV and PBEsol by 0.53 eV), and by 0.5 at most. That met our own marks. It had no case like this one, with such a species on this sort of substrate, so these values' errors may be larger. The scale of Al is set in a metallic crystal, and carries over to other materials less well. On such scales r²SCAN's binding energies of gases were off from measurements by -0.1 to +0.1 eV for Sn, -1.2 to -0.3 eV for Ti, -1.1 to -0.3 eV for Cr, +0.3 to +0.4 eV for Fe and +0.2 to +0.9 eV for Co (at most 0.3%), and no other element was tested. A distance between such a line and another element's has that error too, and shifts between like compounds should be surer. On the molecules by which we chose the PAW files, r²SCAN's shifts differed on average from those of all-electron PySCF, whose whole core relaxes, by 0.15 eV for Al (6%; 6 molecules; 0.09 eV in the final-state part alone), 0.09 eV for Cl (3%; 7 molecules; 0.03 eV in the final-state part alone), 0.05 eV for C (1%; 10 molecules; 0.03 eV in the final-state part alone), 0.03 eV for O (2%; 8 molecules; 0.05 eV in the final-state part alone), 0.04 eV for N (1%; 8 molecules; 0.02 eV in the final-state part alone) and 0.18 eV for Si (7%; 6 molecules; 0.11 eV in the final-state part alone). In tests on a few insulators and semiconductors, a line moved by 0.03 eV on average and 0.16 at most with the holes twice as far apart, at the same coverage (21 holes, in PBEsol); by 0.03 eV on average and 0.10 at most with a thicker slab (9 holes, in PBEsol); by 0.01 eV on average and 0.08 at most with a finer k-mesh (15 holes, in PBEsol); by 0.03 eV on average and 0.13 at most with a cutoff of 600 eV and exact projectors (9 holes, in r²SCAN). Between our thin slabs of one compound, the distance of the substrate's own lines from each other varies by up to about 0.4 eV (0.7 in SrTiO₃). No shift of a surface species from a free molecule was checked against measurements, and such a one also has the error of the face's vacuum level. The lines are for this coverage, and include the field of the species in the other cells. In three PBEsol tests outside metals, a quarter of the coverage moved a line by 0.14 to 0.37 eV, or 14 to 27% of the species' change to the vacuum level. A line also depends on its structure: bonds 0.02 Å shorter moved one molecule's Hf 4f by 0.22 eV.", "substrate": {"about": "Its own lines are of a hole on one atom near the clean slab's middle, which is only 5 Å under its outermost atoms, moved by their initial-state shifts to the mean of that element's atoms there.", "binding_energy_eV": {"Si 2p3/2": {"r²SCAN": 106.66, "HSE06": 106.7, "PBEsol": 106.46}, "N 1s": {"r²SCAN": 402.2, "HSE06": 402.26, "PBEsol": 402.29}, "O 1s": {"r²SCAN": 536.35, "HSE06": 536.32, "PBEsol": 536.35}}, "standard_deviation_of_those_atoms'_levels_in_r²SCAN_eV": {"Si": 0.25, "N": 0.28, "O": 0.31}, "electronic_permittivity_in_the_slab's_middle_in_r²SCAN": 3.3, "change_of_the_vacuum_level_from_the_clean_face's_in_r²SCAN_eV": 0.53}, "lines": [{"line": "Al 2p3/2", "atom": "Al1", "which_is": "Al in AlMe2Cl, bonded to 2 C and Cl, and to O of the surface", "atoms_like_it_with_itself": 1, "bond_lengths_ang": {"C": [1.95, 1.97], "Cl": [2.21], "surface O": [1.91]}, "height_over_the_clean_face's_outermost_heavy_atom_ang": 0.6, "binding_energy_eV": {"r²SCAN": 78.45, "HSE06": 78.4, "PBEsol": 78.3}, "shifts": [{"from": "free AlMe2Cl's Al bonded to 2 C and Cl", "eV": {"r²SCAN": -2.01, "HSE06": -2.04, "PBEsol": -2.07}, "initial-state_part_in_r²SCAN_eV": -0.95, "final-state_part_in_r²SCAN_eV": -1.06}], "in_r²SCAN": {"bader_charge_without_and_with_the_hole_e": [2.34, 2.48], "species'_gain_of_bader_electrons_with_the_hole": 0.15, "correction_for_the_hole's_images_already_included_eV": 2.94}}, {"line": "Cl 2p3/2", "atom": "Cl2", "which_is": "Cl in AlMe2Cl, bonded to Al", "atoms_like_it_with_itself": 1, "bond_lengths_ang": {"Al": [2.21]}, "hydrogen_bonds": ["accepted from O, 2.51 Å from the H", "accepted from O, 2.09 Å from the H"], "height_over_the_clean_face's_outermost_heavy_atom_ang": 1.0, "binding_energy_eV": {"r²SCAN": 203.94, "HSE06": 203.91, "PBEsol": 203.96}, "shifts": [{"from": "free AlMe2Cl's Cl bonded to Al", "eV": {"r²SCAN": -1.41, "HSE06": -1.42, "PBEsol": -1.41}, "initial-state_part_in_r²SCAN_eV": -0.39, "final-state_part_in_r²SCAN_eV": -1.02}], "in_r²SCAN": {"bader_charge_without_and_with_the_hole_e": [-0.81, 0.0], "species'_gain_of_bader_electrons_with_the_hole": 0.11, "correction_for_the_hole's_images_already_included_eV": 2.95}}, {"line": "C 1s", "atom": "C3", "which_is": "C in AlMe2Cl, bonded to 3 H and Al", "atoms_like_it_with_itself": 2, "bond_lengths_ang": {"H": [1.09, 1.09, 1.1], "Al": [1.95]}, "height_over_the_clean_face's_outermost_heavy_atom_ang": 1.1, "binding_energy_eV": {"r²SCAN": 287.94, "HSE06": 287.98, "PBEsol": 288.01}, "shifts": [{"from": "free AlMe2Cl's C bonded to 3 H and Al", "eV": {"r²SCAN": -1.96, "HSE06": -1.96, "PBEsol": -1.98}, "initial-state_part_in_r²SCAN_eV": -0.99, "final-state_part_in_r²SCAN_eV": -0.97}], "in_r²SCAN": {"bader_charge_without_and_with_the_hole_e": [-0.69, -1.34], "species'_gain_of_bader_electrons_with_the_hole": 0.08, "range_of_the_like_atoms'_initial-state_shifts_from_this_one_eV": [0.0, 0.25], "correction_for_the_hole's_images_already_included_eV": 2.98}}, {"line": "O 1s", "atom": "O4", "which_is": "surface O bonded to H and Si, and to Al of the species", "atoms_like_it_with_itself": 1, "bond_lengths_ang": {"H": [1.01], "Si": [1.69], "species Al": [1.91]}, "hydrogen_bonds": ["donated to O, 1.53 Å from the H"], "height_over_the_clean_face's_outermost_heavy_atom_ang": -1.3, "binding_energy_eV": {"r²SCAN": 537.83, "HSE06": 537.8, "PBEsol": 537.72}, "shifts": [{"from": "the substrate's own line", "eV": {"r²SCAN": 1.48, "HSE06": 1.48, "PBEsol": 1.37}, "initial-state_part_in_r²SCAN_eV": 1.12, "final-state_part_in_r²SCAN_eV": 0.36}], "in_r²SCAN": {"bader_charge_without_and_with_the_hole_e": [-1.57, -0.93], "correction_for_the_hole's_images_already_included_eV": 2.66}}], "agreement_of_the_functionals": {"shifts_whose_sign_they_agree_on": 4, "shifts_whose_sign_they_disagree_on": 0, "their_mean_span": "0.05 eV, or 3% of the shifts' mean size"}, "clean_face's_top_atoms'_binding_energies_in_r²SCAN_eV": ["O bonded to H and Si, 1.0 Å deep: 537.09", "O bonded to H and Si, 0.4 Å deep: 537.96", "O bonded to 2 Si, 2.8 Å deep: 536.64"], "structure": {"about": "In Å, with z along the outward normal. The atoms with lines are numbered, and the rest of the species and the slab's nearest atoms follow.", "cell_ang": [[10.922, 0.0, 0.0], [0.068, 10.791, 0.0], [0.0, 0.0, 24.0]], "atoms": ["Al1 0.00 0.00 0.00", "Cl2 -1.81 1.20 0.37", "C3 -0.28 -1.87 0.49", "O4 0.15 0.09 -1.90", "C 1.59 0.97 0.63", "H 1.82 0.71 1.67", "H 1.44 2.06 0.62", "H 2.50 0.76 0.05", "H 0.63 -2.35 0.88", "H -0.61 -2.48 -0.36", "H -1.04 -1.96 1.27", "H -0.27 0.85 -2.41", "Si 1.12 -0.80 -2.95", "H -1.10 2.94 -0.53", "H 2.03 2.54 -1.36", "H -2.91 -2.30 -0.74", "H 2.15 -1.49 -0.94", "H -3.59 0.76 -1.35", "O -0.48 2.08 -3.31", "N 2.05 -1.77 -1.91", "H -2.90 -3.96 -0.51", "N 0.09 -1.71 -3.99", "N 0.34 -3.89 -2.54", "H -0.03 -4.66 -2.00", "N 2.03 0.24 -3.96", "N -3.24 -3.20 -1.07", "N 1.80 3.08 -2.18", "O -0.62 3.63 -1.04", "O -3.78 -0.11 -1.71", "O 2.56 -4.27 -0.95", "Si 0.12 3.34 -2.43", "H 4.00 -0.99 -2.30", "Si 1.96 -3.45 -2.21", "Si -0.78 -0.80 -5.13", "N 4.50 -0.22 -2.72"]}, "run_times": ["the ground state of a slab in VASP, in PBEsol and then r²SCAN and then HSE06, with its answer to a field (125 atoms): 971 s on 16 vCPUs (AMD EPYC).", "a core hole of a slab in VASP, in PBEsol and then r²SCAN and then HSE06, 4 runs (125 atoms): 398 to 577 s each on 16 vCPUs (AMD EPYC, Intel Xeon)."]}